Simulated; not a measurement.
{"material": "amorphous SiO₂/largely crystalline HfO₂ with an oxide layer of 50% Ga and 50% Zr", "family": "dipole layers between amorphous silica and largely crystalline hafnia", "design": {"dopant": "Zr", "codopant": "Ga", "share": 50}, "added_cations_1e14_per_cm2": {"Ga": 3.63, "Zr": 3.63}, "method": "Learned potentials made this structure. NEP89 quenched the two films, and PET-MAD relaxed them, and then, with every mass set to 25 u, melted the middle of the stack at 5000 K, held it at 3200 K for 4.5 ps, cooled it to 1400 K in 9 ps and then to 100 K, and relaxed it. r²SCAN at 500 eV (PAW, Γ point, dipole correction) then relaxed it for up to 12 steps, towards 0.12 eV/Å. Atoms tagged 0 stayed where the potentials put them, and those tagged 2 moved as one body. The undoped stacks' and crystalline oxides' values were calculated beforehand in the DFT code, with the same PAW files. A threshold shift is the vacuum step of a blank, which is the same stack with a layer of HfO₂, less this stack's.", "check_against_measurements": "This method missed its check: for six elements, differences between mean shifts were 0.32 V off, where 0.25 was allowed and predicting no change gives 0.44. That supports a large change's direction, and not its size. The other quantities are unchecked. No measured shift was compared for Ga. No measured shift was compared for Zr.", "limits": "There is no silicon channel, gate metal or fixed charge, and the layer was put at the interface by hand. The potentials have no explicit long-range electrostatics. PET-MAD's energies favour large dipoles more than r²SCAN's do, so it probably exaggerates differences between layers. The slab's free faces can set its gap. The melt's height is fixed by an assumed volume for each oxide, which the added thickness mostly repeats.", "note": "This is one small glass. Its step scatters from glass to glass by 0.6 to 1.2 V, depending on the layer, so only the mean of many is a prediction. A state's shares are as the DFT code divides it among the atoms, and another division would give other shares.", "zero_of_the_shifts": "The blank only adds HfO₂ to HfO₂, which should shift nothing, yet its vacuum step lies 0.26 ± 0.05 V from that of the stack with no layer, for an unknown cause. So the zero of these shifts is unsure by about that much, and those from the blank were mostly more negative than the measured ones.", "threshold_shift_of_all_cells_V": {"mean": 0.006, "standard_error": 0.062, "cells": 125, "mean_from_the_stack_with_no_layer": 0.278}, "r2SCAN": {"vacuum_step_hafnia_less_silica_eV": -1.901, "slab_gap_eV": 4.007, "highest_filled_state_shares": {"O": 0.95, "Si": 0.03, "Hf": 0.0, "Zr": 0.01, "Ga": 0.01}, "lowest_empty_state_shares": {"O": 0.4, "Si": 0.0, "Hf": 0.3, "Zr": 0.28, "Ga": 0.02}, "threshold_shift_V": 0.079, "largest_force_left_eV_per_angstrom": 0.063, "dopants": {"Ga": {"effective_coordination_number": 4.09, "oxygen_bond_angstrom": 1.88, "share_of_its_oxygens_on_Si": 0.31, "share_of_its_oxygens_on_Hf": 0.62}, "Zr": {"effective_coordination_number": 4.67, "oxygen_bond_angstrom": 2.035, "share_of_its_oxygens_on_Si": 0.1, "share_of_its_oxygens_on_Hf": 0.9}}, "Si_O_Si_bridges": 44, "oxygens_on_one_Si": 8, "O_O_bonds": 0}, "structure_from_the_learned_potentials": {"cell_angstrom": [10.5, 10.5, 29.0], "elements": "O O Si O O O O O O Si Si Si Si O O Si O Si O O O Si Si O O Si O O Si O O O O Si O Si Si O O Si O O O O O O O O Si O O O Si O O O O Si Si Si Si O Si Si O O O O O Si O O Hf O O Hf O Hf Hf O O O Hf Hf O O Hf O Hf O Hf O O O Hf O Hf O O O O O Hf O O O O O O O O O O O O O O O O Hf O O Hf Hf O O O Hf O O Hf Hf O O O Hf O O Hf Hf O Hf Hf Hf O O O O O Zr O O Ga Ga O O Ga Zr Ga O Zr O O Zr O O", "tags": "1100100101001000111011101110101010011110011010010110010101100001001110102121212121212111222222121111122122221112111121111112112222112222122121221111111111111111111111", "positions_angstrom": [[1.317, 0.442, 14.837], [4.28, 8.596, 9.92], [0.344, 5.976, 6.278], [9.718, 9.804, 5.467], [4.423, 2.463, 10.36], [4.152, 6.838, 7.965], [7.251, 0.693, 5.351], [0.524, 2.768, 12.949], [0.529, 8.757, 7.585], [6.824, 10.239, 11.343], [0.458, 9.596, 8.958], [3.5, 6.407, 6.538], [5.715, 5.609, 11.869], [6.832, 5.11, 6.828], [0.654, 3.058, 8.01], [5.507, 4.121, 6.697], [6.655, 10.48, 9.775], [9.193, 8.713, 11.309], [8.117, 5.509, 9.302], [6.113, 8.684, 7.971], [1.72, 2.445, 10.361], [5.541, 3.449, 9.783], [8.646, 5.781, 10.842], [4.323, 5.068, 6.081], [9.869, 9.22, 12.693], [2.952, 9.26, 10.542], [10.043, 4.797, 14.199], [5.189, 3.599, 8.205], [0.489, 2.108, 9.343], [5.562, 2.706, 5.825], [9.819, 4.781, 11.425], [8.28, 10.356, 7.554], [7.886, 0.881, 11.777], [6.818, 10.139, 8.238], [4.544, 0.043, 5.435], [4.728, 0.968, 13.179], [3.096, 1.775, 10.904], [5.433, 10.389, 12.155], [9.659, 9.513, 9.959], [5.759, 1.071, 5.988], [3.595, 9.379, 7.585], [4.999, 7.047, 11.724], [7.03, 2.898, 10.228], [9.48, 6.137, 7.208], [3.352, 1.585, 12.52], [8.721, 3.647, 7.558], [3.735, 7.748, 5.576], [1.595, 8.829, 9.821], [0.486, 8.895, 5.951], [9.589, 2.235, 10.196], [7.35, 5.732, 11.83], [1.92, 6.02, 6.756], [4.563, 8.34, 8.389], [8.443, 3.133, 12.603], [1.916, 9.595, 5.506], [5.321, 4.864, 10.486], [0.292, 7.362, 5.382], [3.75, 7.524, 12.641], [8.251, 2.32, 11.142], [8.717, 0.44, 6.083], [3.476, 9.358, 5.957], [0.119, 4.393, 5.799], [10.071, 3.192, 6.794], [9.916, 3.937, 12.83], [9.642, 1.796, 6.081], [0.574, 0.648, 8.581], [2.944, 8.811, 12.081], [3.065, 0.316, 10.28], [5.144, 4.9, 13.215], [8.234, 5.179, 7.695], [7.57, 8.833, 11.528], [5.866, 0.78, 7.584], [6.648, 5.9, 22.122], [6.783, 3.86, 18.373], [4.9, 7.013, 21.831], [9.36, 9.82, 14.508], [6.647, 4.527, 23.594], [3.424, 7.076, 17.362], [1.401, 3.236, 23.222], [3.243, 1.885, 16.582], [3.15, 4.527, 23.593], [6.694, 0.588, 20.019], [8.4, 8.486, 23.218], [2.87, 0.057, 15.945], [1.402, 9.742, 21.636], [4.346, 0.137, 14.553], [8.356, 4.85, 19.449], [1.37, 2.664, 19.185], [3.148, 5.9, 22.12], [3.149, 9.777, 23.594], [10.15, 0.653, 22.118], [10.149, 4.53, 23.595], [3.15, 2.086, 23.649], [6.65, 7.336, 23.647], [1.56, 9.328, 19.412], [1.401, 4.491, 21.638], [1.363, 4.673, 19.235], [3.13, 4.084, 18.058], [6.419, 7.111, 15.878], [7.448, 9.441, 14.506], [8.928, 1.242, 14.723], [8.398, 4.491, 21.639], [8.4, 3.236, 23.222], [9.978, 8.559, 19.073], [10.15, 2.088, 23.646], [3.149, 7.336, 23.645], [4.9, 1.765, 21.832], [10.15, 7.339, 23.646], [5.384, 3.994, 15.948], [2.633, 3.572, 14.669], [6.58, 1.5, 16.322], [8.398, 9.741, 21.634], [6.78, 8.686, 19.07], [4.863, 2.659, 19.325], [3.865, 8.791, 16.482], [3.065, 0.346, 20.04], [8.399, 7.016, 21.831], [5.06, 6.063, 17.988], [6.6, 5.661, 20.109], [6.529, 1.765, 18.233], [1.542, 7.542, 18.046], [9.351, 3.229, 18.85], [10.296, 1.67, 18.206], [6.649, 0.65, 22.122], [8.101, 4.095, 15.857], [10.29, 0.437, 19.93], [10.149, 9.779, 23.588], [1.401, 8.486, 23.218], [4.899, 9.738, 21.637], [1.401, 1.768, 21.831], [8.389, 9.777, 19.524], [4.895, 4.682, 19.472], [4.9, 4.489, 21.636], [6.65, 2.086, 23.648], [6.65, 9.777, 23.593], [4.9, 8.484, 23.221], [1.638, 0.133, 17.843], [8.399, 1.767, 21.831], [3.149, 0.651, 22.122], [6.628, 5.337, 16.69], [1.399, 7.016, 21.83], [5.063, 9.564, 19.542], [10.149, 5.902, 22.122], [4.9, 3.235, 23.22], [4.876, 0.418, 18.089], [5.822, 2.07, 13.533], [9.428, 7.175, 10.936], [9.88, 8.486, 15.994], [0.388, 5.273, 17.29], [7.332, 2.424, 14.779], [8.337, 6.102, 17.846], [8.448, 0.719, 18.085], [9.974, 4.276, 15.969], [3.584, 3.841, 16.256], [0.286, 2.616, 16.294], [3.299, 5.818, 15.818], [1.184, 2.302, 14.571], [5.727, 8.783, 15.176], [3.457, 5.12, 13.969], [2.682, 6.354, 12.93], [3.19, 1.831, 18.613], [10.206, 5.69, 19.94], [4.507, 7.966, 13.987], [10.057, 7.246, 17.493], [3.056, 5.586, 19.988], [3.464, 8.412, 19.241]]}, "structure_after_r2SCAN": {"cell_angstrom": [10.5, 10.5, 29.0], "elements": "O O Si O O O O O O Si Si Si Si O O Si O Si O O O Si Si O O Si O O Si O O O O Si O Si Si O O Si O O O O O O O O Si O O O Si O O O O Si Si Si Si O Si Si O O O O O Si O O Hf O O Hf O Hf Hf O O O Hf Hf O O Hf O Hf O Hf O O O Hf O Hf O O O O O Hf O O O O O O O O O O O O O O O O Hf O O Hf Hf O O O Hf O O Hf Hf O O O Hf O O Hf Hf O Hf Hf Hf O O O O O Zr O O Ga Ga O O Ga Zr Ga O Zr O O Zr O O", "tags": "1100100101001000111011101110101010011110011010010110010101100001001110102121212121212111222222121111122122221112111121111112112222112222122121221111111111111111111111", "positions_angstrom": [[1.429, 0.433, 14.733], [4.275, 8.604, 9.914], [0.344, 5.976, 6.278], [9.718, 9.804, 5.467], [4.469, 2.467, 10.373], [4.152, 6.838, 7.965], [7.251, 0.693, 5.351], [0.593, 2.759, 12.851], [0.529, 8.757, 7.585], [6.879, 10.238, 11.33], [0.458, 9.596, 8.958], [3.5, 6.407, 6.538], [5.765, 5.632, 11.826], [6.832, 5.11, 6.828], [0.654, 3.058, 8.01], [5.507, 4.121, 6.697], [6.682, 10.483, 9.773], [9.234, 8.704, 11.274], [8.113, 5.518, 9.293], [6.113, 8.684, 7.971], [1.757, 2.458, 10.334], [5.573, 3.451, 9.77], [8.678, 5.785, 10.81], [4.323, 5.068, 6.081], [9.97, 9.228, 12.616], [2.957, 9.284, 10.529], [10.175, 4.824, 14.09], [5.189, 3.599, 8.205], [0.518, 2.107, 9.33], [5.562, 2.706, 5.825], [9.861, 4.773, 11.343], [8.28, 10.356, 7.554], [7.932, 0.888, 11.766], [6.818, 10.139, 8.238], [4.544, 0.043, 5.435], [4.806, 0.996, 13.124], [3.128, 1.784, 10.881], [5.488, 10.38, 12.134], [9.637, 9.505, 9.915], [5.759, 1.071, 5.988], [3.595, 9.379, 7.585], [5.05, 7.07, 11.673], [7.063, 2.899, 10.209], [9.48, 6.137, 7.208], [3.399, 1.578, 12.497], [8.721, 3.647, 7.558], [3.735, 7.748, 5.576], [1.584, 8.844, 9.845], [0.486, 8.895, 5.951], [9.624, 2.233, 10.183], [7.4, 5.748, 11.822], [1.92, 6.02, 6.756], [4.563, 8.34, 8.389], [8.512, 3.146, 12.565], [1.916, 9.595, 5.506], [5.374, 4.877, 10.454], [0.292, 7.362, 5.382], [3.796, 7.552, 12.582], [8.286, 2.321, 11.109], [8.717, 0.44, 6.083], [3.476, 9.358, 5.957], [0.119, 4.393, 5.799], [10.071, 3.192, 6.794], [10.002, 3.942, 12.744], [9.642, 1.796, 6.081], [0.574, 0.648, 8.581], [2.983, 8.855, 12.072], [3.085, 0.333, 10.244], [5.184, 4.927, 13.163], [8.234, 5.179, 7.695], [7.62, 8.833, 11.529], [5.866, 0.78, 7.584], [6.835, 5.917, 21.97], [6.95, 3.881, 18.244], [5.086, 7.031, 21.679], [9.485, 9.84, 14.422], [6.833, 4.544, 23.442], [3.584, 7.08, 17.256], [1.587, 3.254, 23.07], [3.379, 1.88, 16.443], [3.337, 4.544, 23.441], [6.868, 0.614, 19.874], [8.586, 8.504, 23.066], [2.977, 0.039, 15.845], [1.588, 9.759, 21.484], [4.47, 0.158, 14.497], [8.531, 4.871, 19.297], [1.526, 2.683, 19.042], [3.334, 5.917, 21.968], [3.335, 9.794, 23.442], [10.336, 0.671, 21.966], [10.336, 4.547, 23.443], [3.336, 2.104, 23.497], [6.836, 7.353, 23.495], [1.721, 9.337, 19.283], [1.587, 4.508, 21.486], [1.544, 4.684, 19.091], [3.289, 4.08, 17.924], [6.536, 7.121, 15.727], [7.579, 9.463, 14.413], [9.068, 1.263, 14.623], [8.584, 4.509, 21.488], [8.586, 3.253, 23.07], [10.14, 8.569, 18.948], [10.336, 2.105, 23.494], [3.335, 7.353, 23.493], [5.086, 1.782, 21.68], [10.336, 7.356, 23.494], [5.531, 3.986, 15.866], [2.714, 3.586, 14.56], [6.735, 1.491, 16.188], [8.584, 9.758, 21.482], [6.94, 8.714, 18.942], [5.029, 2.676, 19.178], [4.022, 8.804, 16.408], [3.249, 0.373, 19.897], [8.585, 7.033, 21.679], [5.231, 6.077, 17.851], [6.783, 5.682, 19.962], [6.699, 1.784, 18.079], [1.703, 7.554, 17.924], [9.486, 3.225, 18.713], [10.452, 1.686, 18.07], [6.835, 0.668, 21.97], [8.247, 4.091, 15.724], [10.456, 0.448, 19.789], [10.335, 9.797, 23.436], [1.587, 8.504, 23.066], [5.085, 9.755, 21.485], [1.587, 1.785, 21.679], [8.553, 9.791, 19.374], [5.086, 4.693, 19.328], [5.087, 4.506, 21.484], [6.836, 2.103, 23.496], [6.836, 9.794, 23.441], [5.086, 8.501, 23.069], [1.8, 0.142, 17.721], [8.585, 1.784, 21.679], [3.335, 0.668, 21.97], [6.779, 5.354, 16.541], [1.585, 7.033, 21.678], [5.223, 9.595, 19.393], [10.335, 5.919, 21.97], [5.087, 3.252, 23.068], [5.042, 0.445, 17.945], [5.898, 2.106, 13.445], [9.474, 7.167, 10.916], [10.029, 8.522, 15.904], [0.546, 5.268, 17.168], [7.466, 2.436, 14.642], [8.496, 6.122, 17.694], [8.615, 0.719, 17.934], [10.121, 4.279, 15.851], [3.726, 3.831, 16.116], [0.425, 2.616, 16.186], [3.415, 5.824, 15.721], [1.301, 2.29, 14.448], [5.845, 8.802, 15.053], [3.496, 5.165, 13.881], [2.709, 6.39, 12.847], [3.356, 1.854, 18.462], [10.383, 5.708, 19.793], [4.555, 7.968, 13.936], [10.224, 7.253, 17.377], [3.24, 5.612, 19.831], [3.626, 8.437, 19.129]]}, "run_times": ["melt and quench of 2 cells with the learned potential PET-MAD, 64 runs (166 atoms): 2,154 to 4,766 s each on 4 vCPUs (AMD EPYC, Intel Xeon).", "r²SCAN relaxation, 128 runs (166 atoms): 99 to 749 s each on 16 vCPUs (AMD EPYC, Intel Xeon).", "HSE06 single point, 4 runs (166 atoms): 464 to 892 s each on 16 vCPUs (AMD EPYC, Intel Xeon)."]}